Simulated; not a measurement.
{"formula": "NdAlGe", "space_group": "I4_1md", "property": "relaxed structure and ground state", "method": {"name": "optB86b-vdW", "program": "VASP 6.6.1", "in_general": "The crystal is relaxed with density functional theory in VASP, a plane-wave PAW code, using optB86b-vdW, a nonlocal van der Waals functional, with spin. DFT starts from a learned potential's guess (PET-MAD or PET-OMat) where that lies near the starting structure, and from the starting structure too where the guess goes far. A few collinear magnetic orders are tried wherever a moment survives, and the relaxation keeps the starting symmetry unless such an order lowers it. All this is at 0 K, for perfectly ordered crystals, without zero-point energy, spin–orbit coupling or a Hubbard U. VASP gives the energies, forces and stresses, and our own optimiser moves the atoms and the cell, with the stress corrected for the finite cutoff.", "caveats": ["Holding 4f in the core can leave false steps in formation energy against La and Lu, which keep it in the valence. We haven't measured them in optB86b-vdW. A frozen 4f shell overstates the lanthanides' contraction. In our r²SCAN tests against measured cells, insulators' volumes were typically 2% too large with Pr or Nd and 1 to 2% too small with Dy to Tm, against 0.5% too large with Y, La or Lu.", "Our PAW files hold the 4f electrons of Nd in the core, as those of a trivalent ion, so its 4f moments and levels are left out unless a method treats that shell by name."]}, "notes": ["Nd is calculated as trivalent, with its 4f electrons held in the core, so their moment and levels are left out.", "Holding 4f in the core can leave false steps in formation energy against La and Lu, which keep it in the valence. We haven't measured them in optB86b-vdW. A frozen 4f shell overstates the lanthanides' contraction. In our r²SCAN tests against measured cells, insulators' volumes were typically 2% too large with Pr or Nd and 1 to 2% too small with Dy to Tm, against 0.5% too large with Y, La or Lu."], "values": {"volume_Å3_per_atom": 22.02, "density_g_per_cm3": 6.13, "formation_energy_eV_per_atom": -0.725, "band_gap_eV": 0.0, "magnetic_order_without_4f_moments": "none"}, "structure": {"cell": {"a": 4.24, "c": 14.697}, "sites": [["Nd", "4a", 0, 0, 0], ["Al", "4a", 0, 0, 0.4156], ["Ge", "4a", 0, 0, 0.5814]], "relaxed_in": "optB86b-vdW", "starting_structure": "a calculated one from the Materials Project", "before_relaxation": {"space_group": "I4_1md", "cell": {"a": 4.268, "c": 14.655}, "sites": [["Nd", "4a", 0, 0, 0], ["Al", "4a", 0, 0, 0.416], ["Ge", "4a", 0, 0, 0.5821]]}}, "notes_on_the_results": {"notes": ["Relaxed NdAlGe: space group I4_1md, 6 atoms in the primitive cell, 22.02 Å³ per atom, 6.13 g/cm³", "Neighbours: Nd has 6 Ge (4 at 3.23 and 2 at 3.26 Å) and 6 Al (2 at 3.23 and 4 at 3.24 Å). Al has 3 Ge (1 at 2.44 and 2 at 2.46 Å) and 6 Nd (2 at 3.23 and 4 at 3.24 Å). Ge has 3 Al (1 at 2.44 and 2 at 2.46 Å) and 6 Nd (4 at 3.23 and 2 at 3.26 Å).", "Formation energy: −0.725 eV per atom, from double hcp Nd (space group P6_3/mmc), fcc Al (space group Fm-3m) and Ge (space group Fd-3m).", "Magnetism: no moments. No lower state came from starting with parallel spins. Nd's 4f moment is left out, since its 4f electrons are held in the core.", "Band gap (optB86b-vdW): none, as the valence and conduction bands overlap, by at least 0.22 eV. The density of states at the Fermi level, averaged over about 0.1 eV, is 0.06 per eV per atom."]}, "run_times": {"this_calculation": ["VASP, optB86b-vdW single point, 5 runs (6 atoms): from 17 s (36 k-points, spin-polarised, light settings) to 49 s (243 k-points, spin-polarised, light settings) on 16 vCPUs, summing to 3.0 min.", "The learned potential PET-OMat, finite-difference Hessian to precondition DFT's relaxation (6 atoms): 10 s on 4 vCPUs (Intel Xeon).", "VASP, optB86b-vdW relaxation (6 atoms, 64 k-points, 4 steps): 73 s on 16 vCPUs (Intel Xeon).", "VASP, optB86b-vdW single point with band energies (6 atoms, 400 k-points, bands at 486 k-points): 2.8 min on 16 vCPUs (Intel Xeon).", "Together these used 1.9 vCPU-hours."]}}